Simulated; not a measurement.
{"formula": "C22H24O16Sm2", "space_group": "P-1", "property": "band gap", "method": {"name": "HSE06, without phonons or spin–orbit coupling", "program": "our DFT code"}, "notes": ["Real 4f levels can lie within the gap, and absorb light below it.", "Coordinates of k are in the reciprocal axes of the conventional cell.", "The remaining notes are on the crystal's structure and ground state.", "Sm is calculated as trivalent, with its 4f electrons held in the core, so their moment and levels are left out. Its PAW file is pslibrary's, regenerated with an added f projector that was set by agreement with VASP.", "Sm's empty 4f level may really lie below the conduction band, and narrow the gap."], "caution": "The crystal's structure or ground state is in some doubt; see the notes after the results.", "values": {"band_gap_eV": 4.54, "gap_type": "indirect", "valence_top_at": "Γ", "conduction_bottom_at": "zone-boundary point k = (0.5, −0.5, 0)", "least_direct_gap_eV": 4.65, "least_direct_gap_at": "Γ"}, "structure": {"cell": {"a": 6.776, "b": 10.096, "c": 10.38, "alpha": 90.84, "beta": 107.31, "gamma": 111.99}, "sites": [["Sm", "2i", 0.2417, 0.4107, 0.0795], ["H", "2i", 0.0734, 0.667, 0.6853], ["H", "2i", 0.0868, 0.8587, 0.1273], ["H", "2i", 0.0937, 0.8661, 0.3456], ["H", "2i", 0.1136, 0.4016, 0.5682], ["H", "2i", 0.1383, 0.5939, 0.4178], ["H", "2i", 0.2143, 0.7519, 0.122], ["H", "2i", 0.2354, 0.8406, 0.5888], ["H", "2i", 0.224, 0.121, 0.9878], ["H", "2i", 0.3272, 0.655, 0.6776], ["H", "2i", 0.3596, 0.3252, 0.4522], ["H", "2i", 0.4313, 0.0562, 0.7645], ["H", "2i", 0.4215, 0.2361, 0.9502], ["C", "2i", 0.0224, 0.4711, 0.5683], ["C", "2i", 0.1614, 0.5954, 0.6875], ["C", "2i", 0.1228, 0.1127, 0.2377], ["C", "2i", 0.1839, 0.9607, 0.4227], ["C", "2i", 0.194, 0.543, 0.8234], ["C", "2i", 0.2172, 0.097, 0.3837], ["C", "2i", 0.2623, 0.9465, 0.5591], ["C", "2i", 0.3324, 0.219, 0.4819], ["C", "2i", 0.3735, 0.0677, 0.6577], ["C", "2i", 0.4101, 0.2046, 0.6191], ["C", "2i", 0.4709, 0.6642, 0.278], ["O", "2i", 0.0389, 0.0051, 0.1479], ["O", "2i", 0.0619, 0.5368, 0.8893], ["O", "2i", 0.0686, 0.7589, 0.1023], ["O", "2i", 0.1315, 0.2373, 0.2138], ["O", "2i", 0.3488, 0.2153, 1.0206], ["O", "2i", 0.3515, 0.5002, 0.8739], ["O", "2i", 0.4146, 0.6784, 0.1505], ["O", "2i", 0.4221, 0.5412, 0.3137]], "relaxed_in": "r²SCAN+rVV10", "starting_structure": "a measured one from the Crystallography Open Database"}, "ground_state": {"method": "r²SCAN+rVV10", "program": "our DFT code", "energy_above_hull_meV_per_atom": 113, "band_gap_eV": 3.74, "magnetic_order_without_4f_moments": "none"}, "notes_on_the_results": {"notes": ["The remaining notes are on the crystal's structure and ground state.", "The crystal's relaxation moved far from the starting structure.", "Its volume ends 5% smaller than in the measured structure from which it began. The calculation leaves out thermal and zero-point expansion."], "on_the_method": {"known_error": "In our tests on crystals other than halides to which it gave 4 to 6 eV, HSE06 missed 14 measured band gaps by 0.4 eV on average, nearly always too narrow, and 28 edges of absorption by as much, either way."}}, "run_times": {"this_property": ["Our DFT code, HSE06 single point with band energies (64 atoms, 12 k-points, bands at 7 k-points): 5.5 min on 32 vCPUs (AMD EPYC)."]}}